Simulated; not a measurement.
{"formula": "Ca2Ag", "space_group": "P-62m", "property": "relaxed structure and formation energy", "method": {"name": "r²SCAN", "program": "dft", "known_error": "On alloys and other crystals with few anions or none in our tests, it missed measured formation enthalpies by 0.05 eV per atom and volumes by 1.5% on average. Its competing phases and elements may have used any of our builds. Put on one zero, their energies agreed within 0.13 meV per atom in nine of ten, but about one magnetic run in fifty ended in another state."}, "notes": ["A learned potential took the relaxation's first steps, and DFT finished it. No distortion of lower symmetry was looked for, except any that an order of spins or orbitals brings, so the crystal may be unstable against one.", "The hull is built from a list of measured and predicted phases of these elements, in the same method. Most of those were relaxed by a learned potential and then loosely by DFT, which in a few left the potential's cell as it was.", "In our tests the cohesive energies of 22 transition metals missed by 0.4 eV per atom on average, and a compound carries its elements' errors in proportion.", "The states at the Fermi level are averaged over about 0.1 eV.", "A label such as Ca1 counts that element's sites, in the structure's order.", "The formation energy is relative to fcc Ca and fcc Ag."], "values": {"formation_energy_eV_per_atom": -0.209, "energy_above_hull_meV_per_atom": 22, "cohesive_energy_eV_per_atom": 2.55, "band_gap_eV": 0.0, "states_at_fermi_level_per_eV_per_atom": 0.74, "unenhanced_sommerfeld_coefficient_mJ_per_K2_per_mol_of_atoms": 1.75, "density_g_per_cm3": 3.4, "volume_Å3_per_atom": 30.57, "magnetic_order": "none", "dimensions_of_bonding": 3, "is_polar": false, "nearest_neighbours_Å": {"Ca–Ag": 3.1}, "neighbours": {"Ca1": "5 Ag (1 at 3.36 and 4 at 3.42 Å) and 6 Ca (2 at 3.62 and 4 at 3.76 Å)", "Ca2": "4 Ag (2 at 3.10 and 2 at 3.16 Å) and 8 Ca (2 at 3.62, 2 at 3.68 and 4 at 3.76 Å)", "Ag1": "9 Ca (6 at 3.16 and 3 at 3.36 Å) [tricapped trigonal prism]", "Ag2": "9 Ca (3 at 3.10 and 6 at 3.42 Å) [tricapped trigonal prism]"}, "lowest_mixture_of_other_formulas": [{"formula": "Ca5Ag3", "space_group": "I4/mcm", "share_of_atoms": 0.667, "formation_energy_eV_per_atom": -0.257, "structure_is_from": "the Materials Project"}, {"formula": "Ca3Ag", "space_group": "Pnma", "share_of_atoms": 0.333, "formation_energy_eV_per_atom": -0.178, "structure_is_by_analogy": true}], "energy_above_that_mixture_meV_per_atom": 22}, "structure": {"cell": {"a": 8.236, "c": 4.684}, "sites": [["Ca", "3f", 0.4075, 0, 0], ["Ca", "3g", 0.7423, 0, 0.5], ["Ag", "1a", 0, 0, 0], ["Ag", "2d", "1/3", "2/3", 0.5]], "relaxed_in": "r²SCAN", "before_relaxation": {"source": "a calculated one from the Alexandria database", "space_group": "P-62m", "cell": {"a": 8.33, "c": 4.616}, "sites": [["Ca", "3f", 0.4081, 0, 0], ["Ca", "3g", 0.7432, 0, 0.5], ["Ag", "1a", 0, 0, 0], ["Ag", "2d", "1/3", "2/3", 0.5]]}}, "notes_on_the_results": {"notes": ["Another structure of this formula, one from Alexandria in space group Pnma, lies 12 meV per atom below the crystal. That structure has a formation energy of −0.220 eV per atom and 30.4 Å³ per atom, and is listed with 12 atoms in its primitive cell. On its own mesh of k-points, that structure's gap is zero in r²SCAN.", "No lower state came from starting with parallel or opposed spins. The first, coarse run had moments, which died in the relaxation."]}, "run_times": {"relaxation_and_ground_state": ["The learned potential PET-MAD, first guess at the structure, which DFT may not use (9 atoms): 15 s on 4 vCPUs (AMD EPYC).", "r²SCAN single point, 10 runs (9 atoms): from 17 s (200 k-points, light settings) to 91 s (200 k-points, spin-polarised, light settings) on 4 vCPUs (Intel Xeon), summing to 7.2 min.", "r²SCAN single point, 2 runs (18 atoms, spin-polarised, light settings): 26 s (100 k-points) and 2.0 min (144 k-points) on 16 vCPUs (Intel Xeon).", "r²SCAN relaxation, 2 runs (9 atoms, 200 k-points, spin-polarised, 4 steps): 26 to 32 s each on 16 vCPUs (Intel Xeon).", "r²SCAN single point with band energies (9 atoms, 225 k-points, bands at 88 k-points): 20 s on 16 vCPUs (Intel Xeon).", "Together these used 90 vCPU-minutes."]}}